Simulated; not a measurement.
{"material": "amorphous Al₅₄Si₂₈B₁₈ oxide", "family": "silicate glasses and oxynitrides", "design": {"base": "Al", "second": "Si", "second_percent": 28, "third": "B", "third_percent": 18, "fourth": null, "fourth_percent": 0, "nitrogen": 0}, "nominal_atomic_percent": {"Al": 20.45, "B": 6.82, "O": 62.12, "Si": 10.61}, "method": "One cell of this glass, which learned potentials quenched from the melt and DFT then relaxed. One cell's values scatter about the glass's. Springs kept the hot anions from pairing. So fast a quench leaves more disorder than a real glass has, and the composition may really crystallise or unmix. VASP then calculated the cells in r²SCAN+rVV10 at one k-point, without spin. A cell counts as relaxed if no force is over 0.15 eV/Å. A learned potential proposes how the ions follow a strain or a field, and directions in which it slides are pinned. That can leave one cell's modulus a fifth too high. The moduli are Voigt's averages, an upper bound. Neighbours are counted within 1.32 times the cation's usual distance to its three nearest anions, and their means are over the cations. The mean bond length averages each kind of bond's median. The formation energy is from the elements' crystals and molecules, whose runs had their own cutoff and k-meshes, with no correction. The electrons' responses are plain r²SCAN's. The spectrum is of independent electrons on a finer mesh, with the empty bands raised by HSE06's shift. Tauc's line is fitted where α is 30,000 to 200,000 per cm, and no gap is given where it ends well below the cells' lowest transitions. The index is at 633 nm, from ε∞ in a finite field, with that spectrum's dispersion.", "check_against_measurements": {"summary": "Against measurements on dense films and bulk glasses of oxides and oxynitrides, this method's mean error, and its root-mean-square error in a change, were: density 1% low and 5% (45 cases); Young's modulus 18% low and 21% (29 cases); index 1% high and 3% (34 cases); dielectric constant κ 3% low and 37% (76 cases); Tauc gap 13% low and 23% (31 cases, and 1 with no value). Over amorphous materials of all sorts, they were 1% high and 2% for 50 bond lengths, and 1% high and 13% for 53 coordination numbers. No formation energy or thermal conductivity was compared.", "properties": {"density": {"bar": "met", "least_change_taken_as_resolved": "12%"}, "Young's modulus": {"bar": "missed, with an error in a change of 21% (23% among films), against a bar of 11% and 64% for predicting no change", "least_change_taken_as_resolved": "26%"}, "refractive index": {"bar": "missed, with an error in a change of 4.1% among films, against a bar of 3.5% and 19% for predicting no change", "least_change_taken_as_resolved": "7%"}, "dielectric constant κ": {"bar": "missed, with an error in a change of 37% (45% among films), against a bar of 15% and 90% for predicting no change", "least_change_taken_as_resolved": "45%"}, "Tauc gap": {"bar": "missed, with an error in a change of 23%, against a bar of 9% and 39% for predicting no change", "least_change_taken_as_resolved": "26%"}, "mean bond length": {"bar": "missed, with an error in a change of 2.7% among films, against a bar of 2% and 22% for predicting no change", "least_change_taken_as_resolved": "4%"}, "mean coordination number": {"bar": "missed, with an error in a change of 13% (15% among films), against a bar of 10% and 69% for predicting no change", "least_change_taken_as_resolved": "17%"}}}, "atoms_in_the_cell": {"Al": 21, "B": 7, "O": 64, "Si": 11}, "density_g_per_cm3": 2.658, "youngs_modulus_gpa": 100.035, "mean_coordination": 4.154, "mean_bond_length_angstrom": 1.7, "formation_energy_ev_per_atom": -3.01, "static_dielectric_constant": 6.396, "refractive_index": 1.577, "tauc_gap_ev": 6.671, "bulk_modulus_gpa": 68.522, "shear_modulus_gpa": 39.801, "electronic_dielectric_constant": 2.455, "hse06_gap_between_levels_at_gamma_ev": 5.866, "failures": [], "structure_from_the_learned_potential": {"cubic_cell_side_angstrom": 10.743, "positions_angstrom": {"Al": [[8.001, 2.484, 5.938], [4.654, 10.373, 3.497], [10.053, 6.136, 7.004], [0.022, 8.344, 5.133], [9.871, 1.857, 3.649], [5.577, 1.559, 10.704], [10.463, 0.738, 5.997], [3.98, 8.717, 8.425], [8.038, 4.193, 3.1], [3.503, 9.999, 1.013], [7.442, 0.174, 9.219], [2.853, 7.257, 10.33], [2.005, 5.989, 5.3], [3.079, 1.902, 1.672], [9.2, 3.26, 8.136], [9.342, 9.845, 3.418], [5.732, 4.041, 1.262], [5.43, 8.368, 5.418], [1.064, 3.831, 8.792], [1.14, 8.713, 2.216], [6.555, 4.053, 8.711]], "B": [[3.233, 7.954, 3.423], [4.991, 0.526, 8.246], [6.546, 6.662, 0.782], [6.145, 0.682, 5.116], [9.809, 1.571, 9.726], [1.971, 2.023, 4.522], [6.002, 2.332, 2.986]], "O": [[2.916, 1.757, 5.463], [3.939, 0.921, 0.298], [8.285, 5.854, 3.4], [4.881, 7.719, 6.942], [7.558, 3.504, 7.286], [10.163, 0.594, 2.381], [8.269, 4.178, 9.426], [0.183, 9.584, 8.855], [1.442, 1.901, 1.043], [4.199, 8.644, 4.112], [5.84, 3.366, 10.264], [3.587, 6.943, 8.746], [1.383, 10.052, 1.069], [5.254, 9.864, 1.931], [9.676, 7.412, 8.06], [8.419, 2.85, 4.253], [8.723, 6.004, 5.921], [5.441, 5.179, 7.993], [2.551, 9.206, 7.535], [3.907, 1.177, 7.761], [8.267, 9.57, 8.613], [3.473, 6.089, 0.651], [0.062, 7.443, 1.878], [2.463, 7.037, 3.984], [6.682, 7.419, 4.83], [9.485, 8.186, 10.543], [6.212, 3.653, 3.234], [7.921, 4.025, 1.316], [5.592, 10.172, 5.114], [5.201, 9.952, 8.237], [5.855, 5.791, 1.526], [5.756, 1.263, 3.866], [0.625, 6.927, 5.979], [10.148, 0.643, 10.617], [7.901, 9.728, 2.42], [3.301, 5.667, 6.392], [9.113, 8.224, 4.499], [10.489, 4.624, 7.817], [0.667, 1.64, 4.734], [6.801, 10.711, 0.132], [2.237, 2.735, 3.366], [9.55, 2.062, 6.724], [1.154, 4.67, 4.591], [9.921, 5.542, 0.262], [5.991, 1.252, 8.888], [6.539, 8.034, 0.833], [0.423, 9.297, 3.696], [2.033, 4.319, 10.099], [3.554, 8.914, 10.28], [1.143, 7.167, 10.24], [3.82, 3.571, 1.313], [1.267, 0.764, 7.316], [10.565, 2.624, 9.285], [8.575, 1.546, 9.141], [2.903, 8.478, 2.18], [2.135, 3.172, 7.604], [6.811, 1.234, 6.077], [9.263, 0.396, 4.674], [3.302, 0.42, 2.712], [1.601, 4.836, 1.923], [10.365, 3.359, 2.846], [5.9, 2.067, 1.668], [7.386, 6.164, 10.543], [0.147, 9.7, 6.291]], "Si": [[10.538, 7.055, 0.35], [2.709, 4.706, 0.749], [9.537, 8.672, 8.998], [2.595, 1.775, 7.077], [1.135, 9.859, 7.621], [1.067, 3.994, 3.153], [8.162, 6.833, 4.667], [0.458, 0.66, 1.099], [6.745, 9.537, 1.333], [4.34, 6.202, 7.476], [8.435, 4.971, 0.085]]}}, "structure_relaxed_by_dft": {"cubic_cell_side_angstrom": 10.725, "positions_angstrom": {"Al": [[7.983, 2.478, 5.939], [4.634, 10.361, 3.5], [10.044, 6.124, 6.993], [0.026, 8.333, 5.136], [9.839, 1.842, 3.645], [5.562, 1.57, 10.689], [10.443, 0.735, 5.995], [3.985, 8.7, 8.41], [8.051, 4.178, 3.096], [3.494, 9.984, 1.01], [7.427, 0.181, 9.195], [2.862, 7.253, 10.322], [1.999, 5.968, 5.278], [3.062, 1.902, 1.671], [9.185, 3.255, 8.123], [9.322, 9.82, 3.421], [5.736, 4.036, 1.276], [5.413, 8.351, 5.404], [1.07, 3.821, 8.771], [1.14, 8.697, 2.221], [6.548, 4.044, 8.702]], "B": [[3.236, 7.924, 3.4], [4.984, 0.528, 8.23], [6.529, 6.661, 0.777], [6.13, 0.675, 5.13], [9.793, 1.569, 9.709], [1.96, 2.009, 4.5], [6.002, 2.327, 2.991]], "O": [[2.914, 1.747, 5.436], [3.928, 0.925, 0.303], [8.288, 5.843, 3.389], [4.872, 7.698, 6.928], [7.542, 3.504, 7.275], [10.144, 0.582, 2.384], [8.261, 4.166, 9.413], [0.197, 9.583, 8.857], [1.429, 1.899, 1.036], [4.185, 8.63, 4.104], [5.835, 3.372, 10.257], [3.584, 6.928, 8.74], [1.381, 10.031, 1.067], [5.239, 9.857, 1.932], [9.691, 7.408, 8.044], [8.396, 2.833, 4.254], [8.706, 5.995, 5.918], [5.431, 5.163, 7.982], [2.559, 9.19, 7.514], [3.898, 1.169, 7.74], [8.269, 9.57, 8.582], [3.477, 6.084, 0.661], [0.045, 7.436, 1.894], [2.471, 6.995, 3.95], [6.667, 7.41, 4.806], [9.465, 8.178, 10.528], [6.213, 3.652, 3.232], [7.904, 4.022, 1.317], [5.565, 10.151, 5.124], [5.21, 9.936, 8.223], [5.847, 5.788, 1.53], [5.749, 1.255, 3.872], [0.631, 6.91, 5.963], [10.116, 0.639, 10.608], [7.886, 9.71, 2.42], [3.283, 5.65, 6.381], [9.102, 8.212, 4.499], [10.473, 4.619, 7.808], [0.655, 1.634, 4.724], [6.788, 10.702, 0.127], [2.218, 2.728, 3.343], [9.536, 2.065, 6.715], [1.137, 4.653, 4.577], [9.908, 5.538, 0.255], [5.977, 1.265, 8.878], [6.519, 8.034, 0.809], [0.437, 9.283, 3.704], [2.054, 4.31, 10.069], [3.557, 8.907, 10.257], [1.152, 7.169, 10.244], [3.817, 3.564, 1.324], [1.271, 0.769, 7.297], [10.558, 2.617, 9.266], [8.557, 1.553, 9.121], [2.903, 8.461, 2.157], [2.139, 3.179, 7.574], [6.799, 1.224, 6.093], [9.244, 0.385, 4.675], [3.284, 0.424, 2.712], [1.581, 4.822, 1.899], [10.316, 3.355, 2.835], [5.896, 2.062, 1.67], [7.369, 6.154, 10.518], [0.143, 9.683, 6.293]], "Si": [[10.52, 7.05, 0.359], [2.715, 4.698, 0.746], [9.534, 8.668, 8.983], [2.598, 1.778, 7.053], [1.144, 9.848, 7.614], [1.044, 3.985, 3.133], [8.149, 6.823, 4.657], [0.451, 0.654, 1.098], [6.731, 9.53, 1.329], [4.327, 6.185, 7.465], [8.423, 4.963, 0.083]]}}, "run_times": ["melt and quench on the learned potential PET-MAD-S 1.6 (with VASP's single points, to correct its pressure), 5 runs (103 atoms): 3,264 to 7,082 s each on 4 vCPUs (AMD EPYC, Intel Xeon).", "r²SCAN+rVV10 relaxation in VASP, 6 runs (100 to 103 atoms): 248 to 486 s each on 16 vCPUs (AMD EPYC, Intel Xeon).", "r²SCAN response to a field in VASP, 4 runs (103 atoms): 761 to 1,154 s each on 16 vCPUs (AMD EPYC, Intel Xeon).", "r²SCAN+rVV10 force constants in VASP, 4 runs (103 atoms): 400 to 568 s each on 16 vCPUs (AMD EPYC, Intel Xeon).", "r²SCAN+rVV10 elastic constants in VASP, 6 runs (100 to 103 atoms): 514 to 1,048 s each on 16 vCPUs (AMD EPYC, Intel Xeon).", "HSE06 levels in VASP, 4 runs (103 atoms): 121 to 152 s each on 16 vCPUs (AMD EPYC, Intel Xeon).", "r²SCAN optical spectrum in VASP, 4 runs (103 atoms): 344 to 487 s each on 16 vCPUs (AMD EPYC, Intel Xeon).", "r²SCAN response to a field in VASP (again, by damped steps, as the Born charges had missed their sum rule) (103 atoms): 2,002 s on 16 vCPUs (AMD EPYC).", "melt and quench on the learned potential PET-MAD-S 1.6 (100 atoms): 6,845 s on 4 vCPUs (AMD EPYC)."]}